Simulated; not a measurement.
{"formula": "RaGd2CoO5", "space_group": "Immm", "property": "magnetic ground state among collinear orders", "method": {"name": "r²SCAN+U (U = 2.3 eV on Co)", "program": "dft", "known_error": "On oxides and halides with a U in our tests, it told rightly whether a magnet has a net moment or is an antiferromagnet in 158 of 184, missed measured ordered moments by 0.3 μB on average, and gave an order to 10 of 11 that really have none."}, "notes": ["The moments are spins alone, and a site's is that within a sphere whose radius is about 0.4 of its atom's shortest bond.", "A label such as O2 counts that element's sites, in the structure's order.", "The values with spin–orbit coupling rest on a further run, with no atom moved and the spins started along c. All the others leave it out.", "Nearly all the compounds of Ra from which the hull is built are copies of like elements' compounds, so a missing competing phase is likelier than usual.", "In our tests on oxides, the gap in r²SCAN with a U missed measured ones by 0.5 eV on average, and was about as often too wide as too narrow."], "caution": "Some of these results are doubtful; see the notes after them.", "values": {"magnetic_order": "antiferromagnetic", "kind_of_order_is_decided_in_this_method": true, "net_moment_μB_per_formula_unit": 0.0, "site_moments_μB": {"Gd": [6.86, -6.86], "Co": [2.46, -2.46], "O2": [0.03, -0.03]}, "with_spin_orbit": {"sizes_of_spin_moments_μB": {"Gd": 6.83, "Co": 2.46}}, "without_it_on_the_same_k_points": {"sizes_of_spin_moments_μB": {"Gd": 6.86, "Co": 2.46}}, "list_of_orders": [{"order": "the ground state's order (spins opposed in all of the Co–Co pairs at 3.81 Å, none at 5.90 Å, half at 6.80 Å, half of the Gd–Gd pairs at 3.67 Å, all at 4.75 Å and none of the Co–Gd pairs at 4.54 Å)", "energy_meV_per_magnetic_atom": -19.3}, {"order": "spins opposed in all of the Co–Co pairs at 3.81 Å, all at 5.90 Å, half at 6.80 Å, half of the Gd–Gd pairs at 3.67 Å, all at 4.75 Å and half of the Co–Gd pairs at 4.54 Å", "energy_meV_per_magnetic_atom": -15.7}, {"order": "spins opposed in all of the Co–Co pairs at 3.81 Å, all at 5.90 Å, half at 6.80 Å, half of the Gd–Gd pairs at 3.67 Å, none at 4.75 Å and half of the Co–Gd pairs at 4.54 Å", "energy_meV_per_magnetic_atom": -15.5}, {"order": "parallel spins", "energy_meV_per_magnetic_atom": 0}, {"order": "Co opposed to Gd (spins opposed in none of the Co–Co pairs at 3.81 Å, none at 5.90 Å, none at 6.80 Å, none of the Gd–Gd pairs at 3.67 Å, none at 4.75 Å and all of the Co–Gd pairs at 4.54 Å)", "energy_meV_per_magnetic_atom": 5.9}]}, "structure": {"cell": {"a": 3.804, "b": 5.901, "c": 11.647}, "sites": [["Ra", "2a", 0, 0, 0], ["Gd", "4j", 0.5, 0, 0.2959], ["Co", "2c", 0.5, 0.5, 0], ["O", "2d", 0.5, 0, 0.5], ["O", "8l", 0, 0.2389, 0.3496]], "relaxed_in": "r²SCAN+U (U = 2.3 eV on Co)", "starting_structure": "a guess, made by putting other elements into another crystal's structure, with its cell estimated from like compounds, by learned potentials and a fit to DFT's volumes"}, "ground_state": {"method": "r²SCAN+U", "program": "dft", "energy_above_hull_meV_per_atom": 0}, "notes_on_the_results": {"notes": ["By their coarse meshes of k-points, the list's energies can be several meV off.", "Co spins are opposed in all of the Co–Co pairs at 3.80 Å. Gd spins are opposed in half of the Gd–Gd pairs at 3.67 Å and in all at 3.80 Å. The spins form (101) layers 1.1 to 1.5 Å apart, three up and three down. The pairs of Co spins that O bridges at over 140° are Co–O–Co at 3.80 Å (180°), all opposed.", "This is the lowest state found from 11 collinear starts. The list's distances and energies, per Gd or Co atom, are from rougher runs with fewer k-points, on the structure relaxed from parallel spins. With the two compared states relaxed and with the full k-points, this state lies 19.4 meV per Gd or Co atom below parallel spins. The list leaves out further states, from −12.2 up.", "The electrons with a U may settle in several states, and this is the lowest that a search found in this cell."]}}